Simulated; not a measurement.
{"material": "amorphous SiO₂/largely crystalline HfO₂ with an oxide layer of 50% Ge and 50% La, at 3.6×10¹⁴ cations/cm²", "family": "thinner and thicker dipole layers between amorphous silica and largely crystalline hafnia", "design": {"dopant": "La", "codopant": "Ge", "share": 50, "cations": 4}, "added_cations_1e14_per_cm2": {"Ge": 1.81, "La": 1.81}, "method": "Learned potentials made this structure. NEP89 quenched the two films, and PET-MAD relaxed them, and then, with every mass set to 25 u, melted the middle of the stack at 5000 K, held it at 3200 K for 4.5 ps, cooled it to 1400 K in 9 ps and then to 100 K, and relaxed it. r²SCAN at 500 eV (PAW, Γ point, dipole correction) then relaxed it for up to 12 steps, towards 0.12 eV/Å. Atoms tagged 0 stayed where the potentials put them, and those tagged 2 moved as one body. The undoped stacks' and crystalline oxides' values were calculated beforehand in the DFT code, with the same PAW files. A threshold shift is the vacuum step of a blank, which is the same stack with a layer of HfO₂, less this stack's. The blank's layer has as many cations as this one. What HSE06 adds to the blank is taken from a blank with eight. No cell was tested for whether bonds still join the silica to the hafnia.", "check_against_measurements": "At this dose the method failed its check. With La, Al and Y, mean shifts from the blank were 0.165 V off, where predicting no shift gives 0.166, though the three came out in the measured order. From the stack with no layer, which wasn't the check's zero, they were 0.05 V off. The measured values were interpolated or scaled from other doses, and the other elements and quantities are unchecked at this one. No measured shift was compared for Ge. Measured with La alone, in other stacks: −55 mV for each 10¹⁴/cm² (Suarez-Segovia et al., IEEE Electron Device Letters), and −0.35 V from a cap of unknown dose (Sato et al., VLSI Symposium 2008).", "limits": "There is no silicon channel, gate metal or fixed charge, and the layer was put at the interface by hand. The potentials have no explicit long-range electrostatics. PET-MAD's energies favour large dipoles more than r²SCAN's do, so it probably exaggerates differences between layers. The slab's free faces can set its gap. The melt's height is fixed by an assumed volume for each oxide, which the added thickness mostly repeats.", "note": "This is one small glass. Its step scatters from glass to glass by 0.6 to 1.2 V, depending on the layer, so only the mean of many is a prediction. A state's shares are as the DFT code divides it among the atoms, and another division would give other shares.", "zero_of_the_shifts": "The blank only adds HfO₂ to HfO₂, which should shift nothing, yet its vacuum step lies 0.21 ± 0.05 V from that of the stack with no layer, for an unknown cause. So the zero of these shifts is unsure by about that much, and those from the blank were mostly more negative than the measured ones.", "threshold_shift_of_all_cells_V": {"mean": -0.225, "standard_error": 0.069, "cells": 127, "mean_from_the_stack_with_no_layer": -0.007}, "r2SCAN": {"vacuum_step_hafnia_less_silica_eV": -0.796, "slab_gap_eV": 4.117, "highest_filled_state_shares": {"O": 0.95, "Si": 0.0, "Hf": 0.05, "Ge": 0.0, "La": 0.0}, "lowest_empty_state_shares": {"O": 0.51, "Si": 0.02, "Hf": 0.29, "Ge": 0.13, "La": 0.04}, "threshold_shift_V": -0.746, "largest_force_left_eV_per_angstrom": 0.089, "dopants": {"Ge": {"effective_coordination_number": 3.9, "oxygen_bond_angstrom": 1.745, "share_of_its_oxygens_on_Si": 0.5, "share_of_its_oxygens_on_Hf": 0.62}, "La": {"effective_coordination_number": 6.13, "oxygen_bond_angstrom": 2.476, "share_of_its_oxygens_on_Si": 0.36, "share_of_its_oxygens_on_Hf": 0.93}}, "Si_O_Si_bridges": 41, "oxygens_on_one_Si": 14, "O_O_bonds": 0}, "structure_from_the_learned_potentials": {"cell_angstrom": [10.5, 10.5, 28.0], "elements": "O Si Si Si O O O Si O O O O O O O Si O O Si Si O O Si O O Si O O Si O Si O Si O Si O O O Si O O O O O Si Si O O O Si O O O O Si O O Si O O O O O Si O Si O Si Si Si O O O O O Hf O Hf O O Hf Hf Hf Hf Hf O O O Hf O O O O Hf O Hf O O O O O O O O O O O O O Hf O Hf Hf O Hf Hf O O O O Hf Hf O O O Hf O O Hf O Hf Hf Hf O O O Hf O O O O Hf O O O O Ge La O O Ge La O O O", "tags": "11101010011010101100010010001110100001111110111101101010100001010011101011112111111121212122222122121222122212212221111121112221112222112212212111111111111", "positions_angstrom": [[2.264, 4.932, 12.654], [6.683, 9.515, 10.533], [4.765, 7.892, 11.455], [6.634, 8.382, 7.521], [8.122, 2.743, 11.945], [3.826, 2.789, 8.836], [7.25, 0.499, 10.759], [9.465, 2.589, 8.289], [0.504, 2.255, 7.825], [9.452, 8.327, 13.657], [5.529, 6.925, 10.379], [0.215, 10.23, 7.782], [7.425, 8.625, 11.731], [9.564, 5.928, 6.101], [5.092, 9.39, 10.931], [0.152, 10.073, 6.147], [2.546, 2.76, 16.738], [9.57, 4.931, 10.365], [8.408, 1.641, 5.852], [4.251, 2.934, 7.296], [5.741, 6.997, 7.523], [6.509, 1.149, 13.285], [5.97, 5.375, 7.444], [7.142, 5.053, 6.38], [7.04, 5.13, 11.491], [5.689, 0.572, 6.114], [8.088, 7.968, 6.978], [10.138, 7.206, 8.412], [1.555, 1.914, 11.346], [5.382, 7.684, 12.943], [5.926, 5.363, 10.345], [8.391, 1.663, 7.487], [4.235, 3.063, 10.388], [6.766, 9.087, 8.963], [2.854, 0.858, 6.16], [1.548, 0.157, 5.488], [4.211, 0.313, 5.444], [1.275, 1.003, 10.021], [10.239, 6.375, 9.856], [0.325, 2.934, 11.706], [4.492, 4.655, 10.623], [0.557, 9.457, 12.028], [2.92, 2.702, 11.195], [4.683, 4.481, 6.997], [10.26, 8.085, 12.306], [7.627, 5.078, 13.008], [7.572, 6.574, 13.641], [9.234, 2.392, 9.83], [3.076, 2.492, 6.235], [9.395, 3.422, 11.07], [1.35, 6.132, 10.046], [6.43, 4.784, 8.88], [9.671, 7.472, 10.931], [9.149, 4.119, 7.892], [6.971, 8.028, 13.201], [2.651, 0.53, 7.77], [3.192, 7.611, 11.469], [9.586, 7.378, 6.878], [9.504, 0.503, 5.453], [8.792, 3.213, 5.453], [6.974, 1.133, 5.263], [5.559, 2.37, 11.011], [6.045, 9.573, 6.608], [6.825, 1.689, 11.796], [5.433, 1.809, 7.15], [8.686, 4.574, 6.398], [1.83, 1.035, 12.679], [0.914, 10.394, 13.309], [2.454, 3.696, 15.379], [1.196, 0.878, 8.404], [10.091, 0.49, 14.049], [10.424, 8.464, 5.981], [9.727, 8.004, 16.761], [1.679, 4.987, 18.276], [1.377, 2.51, 19.068], [9.234, 9.537, 15.298], [10.104, 1.237, 20.922], [3.309, 3.694, 18.506], [2.023, 5.3, 15.586], [1.084, 3.262, 14.54], [2.832, 8.976, 18.594], [10.178, 3.722, 18.635], [9.868, 9.182, 18.578], [6.63, 8.654, 18.404], [6.604, 5.016, 22.31], [0.857, 6.929, 12.749], [4.856, 8.968, 22.675], [8.163, 10.184, 18.556], [4.856, 7.6, 21.204], [10.263, 2.605, 16.946], [3.1, 3.765, 20.724], [6.604, 6.483, 20.916], [10.108, 3.765, 20.727], [10.104, 5.014, 22.313], [3.102, 1.236, 20.919], [6.058, 0.198, 15.114], [4.852, 3.718, 22.675], [1.357, 8.964, 22.676], [8.556, 2.664, 19.103], [10.103, 6.484, 20.92], [5.935, 10.074, 17.126], [1.356, 3.717, 22.687], [1.354, 0.907, 22.737], [8.354, 0.911, 22.736], [10.4, 10.372, 16.799], [8.351, 6.162, 22.734], [6.611, 3.763, 20.727], [4.855, 0.909, 22.729], [4.673, 2.326, 19.086], [4.855, 2.35, 21.203], [6.612, 9.013, 20.721], [1.237, 1.193, 17.47], [1.354, 7.599, 21.201], [1.353, 6.161, 22.734], [8.355, 7.601, 21.202], [0.602, 5.136, 13.894], [9.741, 5.581, 18.052], [7.186, 9.041, 14.465], [2.886, 10.442, 17.003], [1.282, 7.7, 18.887], [10.104, 10.261, 22.307], [1.02, 6.409, 17.082], [1.245, 10.297, 18.955], [6.844, 7.332, 16.944], [3.106, 6.485, 20.92], [6.607, 10.264, 22.306], [10.106, 9.013, 20.72], [1.574, 9.484, 14.498], [8.391, 6.176, 16.716], [8.414, 7.73, 19.096], [1.354, 2.352, 21.211], [8.356, 2.354, 21.208], [3.104, 10.26, 22.306], [8.36, 3.719, 22.685], [10.076, 5.847, 15.484], [8.05, 0.622, 15.709], [3.103, 5.013, 22.311], [6.608, 1.235, 20.916], [7.579, 4.378, 16.444], [4.856, 6.161, 22.737], [8.358, 8.967, 22.677], [5.603, 3.959, 15.665], [3.104, 9.012, 20.719], [4.705, 8.165, 18.996], [6.808, 4.097, 13.966], [4.348, 9.708, 14.728], [2.144, 6.253, 11.594], [6.752, 1.62, 18.182], [2.558, 7.943, 16.652], [3.881, 3.677, 14.669], [2.934, 9.336, 15.592], [8.978, 2.573, 14.915], [9.249, 4.653, 13.059], [5.85, 2.071, 15.978], [4.617, 4.543, 17.316]]}, "structure_after_r2SCAN": {"cell_angstrom": [10.5, 10.5, 28.0], "elements": "O Si Si Si O O O Si O O O O O O O Si O O Si Si O O Si O O Si O O Si O Si O Si O Si O O O Si O O O O O Si Si O O O Si O O O O Si O O Si O O O O O Si O Si O Si Si Si O O O O O Hf O Hf O O Hf Hf Hf Hf Hf O O O Hf O O O O Hf O Hf O O O O O O O O O O O O O Hf O Hf Hf O Hf Hf O O O O Hf Hf O O O Hf O O Hf O Hf Hf Hf O O O Hf O O O O Hf O O O O Ge La O O Ge La O O O", "tags": "11101010011010101100010010001110100001111110111101101010100001010011101011112111111121212122222122121222122212212221111121112221112222112212212111111111111", "positions_angstrom": [[2.168, 5.042, 12.649], [6.619, 9.543, 10.505], [4.648, 7.948, 11.357], [6.634, 8.382, 7.521], [8.075, 2.752, 11.912], [3.826, 2.789, 8.836], [7.214, 0.514, 10.718], [9.465, 2.589, 8.289], [0.504, 2.255, 7.825], [9.197, 8.354, 13.531], [5.393, 6.96, 10.285], [0.215, 10.23, 7.782], [7.311, 8.616, 11.683], [9.564, 5.928, 6.101], [5.015, 9.446, 10.852], [0.152, 10.073, 6.147], [2.316, 2.727, 16.561], [9.475, 4.942, 10.315], [8.408, 1.641, 5.852], [4.251, 2.934, 7.296], [5.741, 6.997, 7.523], [6.402, 1.179, 13.193], [5.97, 5.375, 7.444], [7.142, 5.053, 6.38], [6.946, 5.22, 11.438], [5.689, 0.572, 6.114], [8.088, 7.968, 6.978], [10.138, 7.206, 8.412], [1.509, 1.966, 11.329], [5.246, 7.697, 12.843], [5.835, 5.409, 10.297], [8.391, 1.663, 7.487], [4.195, 3.089, 10.385], [6.766, 9.087, 8.963], [2.854, 0.858, 6.16], [1.548, 0.157, 5.488], [4.211, 0.313, 5.444], [1.268, 1.032, 10.012], [10.17, 6.366, 9.836], [0.301, 3.027, 11.631], [4.419, 4.685, 10.586], [0.305, 9.535, 11.917], [2.911, 2.699, 11.226], [4.683, 4.481, 6.997], [10.075, 8.132, 12.224], [7.486, 5.126, 12.957], [7.388, 6.587, 13.654], [9.199, 2.389, 9.821], [3.076, 2.492, 6.235], [9.338, 3.452, 11.039], [1.268, 6.138, 10.06], [6.43, 4.784, 8.88], [9.531, 7.454, 10.871], [9.149, 4.119, 7.892], [6.828, 8.033, 13.147], [2.651, 0.53, 7.77], [3.065, 7.725, 11.385], [9.586, 7.378, 6.878], [9.504, 0.503, 5.453], [8.792, 3.213, 5.453], [6.974, 1.133, 5.263], [5.552, 2.426, 10.939], [6.045, 9.573, 6.608], [6.78, 1.714, 11.727], [5.433, 1.809, 7.15], [8.686, 4.574, 6.398], [1.669, 1.057, 12.656], [0.659, 10.461, 13.207], [2.259, 3.684, 15.218], [1.196, 0.878, 8.404], [9.821, 0.56, 13.909], [10.424, 8.464, 5.981], [9.375, 8.046, 16.564], [1.418, 4.918, 18.132], [1.066, 2.454, 18.874], [8.965, 9.594, 15.157], [9.773, 1.15, 20.709], [3.045, 3.652, 18.33], [1.84, 5.286, 15.483], [0.898, 3.298, 14.367], [2.521, 8.946, 18.403], [9.882, 3.677, 18.436], [9.55, 9.167, 18.39], [6.282, 8.603, 18.188], [6.273, 4.929, 22.098], [0.722, 7.041, 12.714], [4.524, 8.881, 22.462], [7.83, 10.112, 18.404], [4.525, 7.513, 20.992], [10.024, 2.606, 16.736], [2.769, 3.678, 20.512], [6.273, 6.396, 20.703], [9.776, 3.678, 20.515], [9.773, 4.927, 22.1], [2.771, 1.149, 20.706], [5.789, 0.234, 14.97], [4.52, 3.631, 22.462], [1.026, 8.877, 22.464], [8.262, 2.6, 18.889], [9.772, 6.397, 20.707], [5.614, 10.059, 16.93], [1.025, 3.63, 22.474], [1.022, 0.82, 22.524], [8.023, 0.824, 22.523], [10.091, 10.384, 16.68], [8.019, 6.075, 22.521], [6.28, 3.676, 20.514], [4.524, 0.822, 22.516], [4.332, 2.219, 18.888], [4.524, 2.263, 20.991], [6.28, 8.926, 20.509], [0.971, 1.173, 17.289], [1.022, 7.512, 20.989], [1.022, 6.074, 22.522], [8.024, 7.514, 20.99], [0.436, 5.195, 13.823], [9.518, 5.564, 17.928], [6.951, 9.079, 14.387], [2.615, 10.426, 16.832], [0.974, 7.657, 18.685], [9.773, 10.174, 22.095], [0.779, 6.347, 16.964], [0.951, 10.256, 18.776], [6.462, 7.289, 16.73], [2.775, 6.398, 20.707], [6.275, 10.177, 22.094], [9.775, 8.926, 20.508], [1.264, 9.528, 14.407], [8.125, 6.26, 16.672], [8.075, 7.614, 18.819], [1.022, 2.265, 20.998], [8.025, 2.267, 20.996], [2.772, 10.174, 22.094], [8.028, 3.632, 22.473], [9.863, 5.863, 15.399], [7.769, 0.653, 15.619], [2.772, 4.926, 22.098], [6.277, 1.148, 20.704], [7.364, 4.425, 16.33], [4.525, 6.074, 22.524], [8.026, 8.88, 22.465], [5.395, 4.03, 15.554], [2.772, 8.926, 20.507], [4.381, 8.104, 18.794], [6.644, 4.104, 13.848], [4.06, 9.769, 14.525], [2.037, 6.362, 11.599], [6.439, 1.593, 18.017], [2.288, 7.928, 16.459], [3.7, 3.69, 14.537], [2.68, 9.327, 15.421], [8.654, 2.614, 14.786], [9.101, 4.712, 12.962], [5.634, 2.127, 15.801], [4.399, 4.526, 17.219]]}, "run_times": ["melt and quench of 2 cells with the learned potential PET-MAD, 64 runs (155 atoms): 2,180 to 5,433 s each on 4 vCPUs (AMD EPYC, Intel Xeon).", "r²SCAN relaxation, 128 runs (155 atoms): 104 to 811 s each on 16 vCPUs (AMD EPYC, Intel Xeon).", "HSE06 single point, 4 runs (155 atoms): 494 to 588 s each on 16 vCPUs (AMD EPYC)."]}